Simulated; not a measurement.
{"formula": "CsAgVBr6", "space_group": "C2", "property": "relaxed structure and formation energy", "method": {"name": "r²SCAN+U+rVV10 (U = 1 eV on V)", "program": "dft", "known_error": "On oxides and halides with a U in our tests, it missed measured formation enthalpies by 0.03 eV per atom and volumes by 2% on average. Its competing phases and elements may have used any of our builds. Put on one zero, their energies agreed within 0.13 meV per atom in nine of ten, but about one magnetic run in fifty ended in another state."}, "notes": ["A learned potential took the relaxation's first steps, and DFT finished it. No distortion of lower symmetry was looked for, except any that an order of spins or orbitals brings, so the crystal may be unstable against one.", "The hull is built from a list of measured and predicted phases of these elements, in the same method. Most of those were relaxed by a learned potential and then loosely by DFT, which in a few left the potential's cell as it was.", "The energies of the metals with a U, and of O₂, F₂ and Cl₂, each have a shift that is fitted to measured formation enthalpies.", "A label such as Br1 counts that element's sites, in the structure's order.", "The formation energy is relative to bcc Cs, fcc Ag, V's fitted energy and solid Br₂.", "Our list of phases has no other structure of this formula, so none was compared.", "Its gap is called direct or indirect in the zone of the magnetic cell, which is twice as large as the crystal's primitive cell and folds its bands.", "r²SCAN+U+rVV10 can choose the wrong magnetic order, or give one to a crystal that really has none.", "With a U, an order of the d orbitals can distort a crystal far more than it really does."], "caution": "Some of these results are doubtful; see the notes after them.", "structure": {"cell": {"a": 7.144, "b": 11.391, "c": 7.983, "beta": 93.71}, "sites": [["Cs", "2a", 0, 0, 0], ["Ag", "2b", 0, 0.6953, 0.5], ["V", "2b", 0, 0.349, 0.5], ["Br", "4c", 0.1273, 0.5221, 0.6888], ["Br", "4c", 0.1552, 0.2148, 0.7065], ["Br", "4c", 0.2018, 0.8525, 0.667]], "relaxed_in": "r²SCAN+U+rVV10 (U = 1 eV on V)", "before_relaxation": {"source": "a calculated one from the Alexandria database", "space_group": "P312", "cell": {"a": 7.128, "c": 7.941}, "sites": [["Cs", "1a", 0, 0, 0], ["Ag", "1d", "1/3", "2/3", 0.5], ["V", "1f", "2/3", "1/3", 0.5], ["Br", "6l", 0.3905, 0.0373, 0.6829]]}}, "values": {"formation_energy_eV_per_atom": -0.989, "energy_above_hull_meV_per_atom": 89, "band_gap_eV": 0.44, "gap_is_direct": false, "least_direct_gap_eV": 0.58, "density_g_per_cm3": 3.95, "volume_Å3_per_atom": 36.01, "magnetic_order": "antiferromagnetic", "kind_of_order_is_decided_in_this_method": false, "net_moment_μB_per_formula_unit": 0.0, "dimensions_of_bonding": 3, "is_polar": true, "nearest_neighbours_Å": {"V–Br": 2.46, "Ag–Br": 2.61, "Cs–Br": 3.53}, "neighbours": {"Cs": "6 Br (4 at 3.53 and 2 at 3.61 Å)", "Ag": "6 Br (4 at 2.61 and 2 at 3.06 Å) [AgBr₆ octahedron, uneven bonds, angles 78 to 96°]", "V": "6 Br (2 at 2.46, 2 at 2.59 and 2 at 2.61 Å) [VBr₆ octahedron, angles 82 to 103°]", "Br1": "1 V at 2.61 Å, 1 Ag at 2.61 Å (V–Br–Ag 98°) and 1 Cs at 3.53 Å", "Br2": "1 V at 2.46 Å, 1 Ag at 3.06 Å (V–Br–Ag 92°) and 1 Cs at 3.61 Å", "Br3": "1 V at 2.59 Å, 1 Ag at 2.61 Å (V–Br–Ag 100°) and 1 Cs at 3.53 Å"}, "shortest_distances_of_other_pairs_Å": {"Ag–V": 3.94}, "lowest_mixture_of_other_formulas": [{"formula": "CsAgBr3", "space_group": "Pm-3m", "share_of_atoms": 0.556, "formation_energy_eV_per_atom": -1.103, "structure_is_from": "the Materials Project"}, {"formula": "VBr3", "space_group": "P-1", "share_of_atoms": 0.444, "formation_energy_eV_per_atom": -1.048, "structure_is_by_analogy": true}], "energy_above_that_mixture_meV_per_atom": 89}, "notes_on_the_results": {"notes": ["The crystal's relaxation began in space group P312 with 9 atoms in the primitive cell, and didn't keep that symmetry.", "Through its 6 Br, Ag shares edges with 3 V. Through its 6 Br, V shares edges with 3 Ag. That count leaves out Cs.", "The magnetic order is undecided, since the lowest states are too close to rank with confidence.", "The gap depends on the order: in r²SCAN+U+rVV10 and on the same k-points, another state, with a net moment of 1.0 μB per formula unit, has a gap that is 0.06 eV narrower.", "Occupations of the d shells' natural orbitals, out of 1 for each spin, with U = 1 eV on V: V, majority 0.98 × 2, 0.37, 0.26, 0.18 and minority 0.25, 0.22, 0.10, 0.06 × 2.", "The electrons with a U may settle in several states, and this is the lowest that a search found in this cell. The orbitals with a U have less symmetry than the starting structure, and the atoms were free to follow.", "The crystal has moments on Ag, which has no U, and in our tests on such compounds the gap in r²SCAN+U+rVV10 was typically a third of HSE06's."]}, "run_times": {"relaxation_and_ground_state": ["The learned potential PET-OMat, first guess at the structure, which DFT may not use (9 atoms): 9 s on 4 vCPUs (AMD EPYC).", "r²SCAN+U+rVV10 single point, 15 runs: from 16 s (9 atoms, 60 k-points, light settings) to 2.7 min (9 atoms, 96 k-points, spin-polarised, light settings) on 4 vCPUs (Intel Xeon), summing to 14 min.", "r²SCAN+U+rVV10 single point, 13 runs (spin-polarised): from 13 s (9 atoms, 64 k-points, light settings) to 92 s (18 atoms, 48 k-points, light settings) on 16 vCPUs (Intel Xeon), summing to 7.5 min.", "r²SCAN+U+rVV10 search for the lowest filling of the orbitals, 3 runs (spin-polarised, light settings): from 60 s (18 atoms, 9 k-points) to 5.2 min (9 atoms, 2×2×2 k-mesh) on 4 vCPUs (Intel Xeon), summing to 7.8 min.", "r²SCAN+U+rVV10 relaxation, 5 runs (spin-polarised): from 27 s (9 atoms, 128 k-points, 2 steps) to 2.3 min (9 atoms, 150 k-points, 13 steps) on 16 vCPUs (Intel Xeon), summing to 5.0 min.", "r²SCAN+U+rVV10 single point with band energies, 2 runs (18 atoms, 64 k-points, spin-polarised): 80 s (bands at 79 k-points) and 88 s (bands at 67 k-points) on 16 vCPUs (Intel Xeon).", "Together these used 5.5 vCPU-hours."]}}